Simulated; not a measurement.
{"formula": "MgZn(SO4)2", "space_group": "P2_1/c", "property": "Seebeck coefficient against doping and temperature", "of": {"carriers": "holes"}, "method": {"name": "Boltzmann equation at a constant relaxation time, on HSE06's bands with spin–orbit coupling, as our own script fitted them to its levels and r²SCAN's", "program": "The DFT code and BoltzTraP2 26.3.1", "known_error": "In our only tests with gaps over 1 eV in r²SCAN, on three oxides and TiCoSb, whose gaps reach 2.2 eV, it fell short of all 14 measured coefficients, typically by a third. Our checks add no k-points between the lines that a note describes, so a value can occasionally be off by several times what they show, above all where many bands cross near an edge, as in a supercell."}, "notes": ["Each mass is that of one parabolic band with as many holes and the same conductivity or Seebeck coefficient.", "The values without an axis are for grains of all orientations side by side. In so low a symmetry the axes are the conductivity's principal ones, which are found anew at each doping and temperature.", "While one sign of carrier conducts, the coefficient depends on how the relaxation time changes with energy, and not on its length. The second set of values has scattering in proportion to the density of states, which in doped crystals missed measurements by more, nearly always falling short, and sometimes had the wrong sign.", "Doping only moves the Fermi level in the static crystal's bands, which is crude at 10²¹ per cm³. Phonon drag and polarons are left out, and whether the crystal can be so doped or so heated isn't calculated.", "The remaining notes are on the crystal's structure and ground state.", "The gap in r²SCAN is typically 20 to 30% too narrow, by our tests."], "caution": "Some of these results are doubtful; see the notes after them.", "structure": {"cell": {"a": 4.77, "b": 8.606, "c": 8.081, "beta": 124.26}, "sites": [["Mg", "2a", 0, 0, 0], ["Zn", "2d", 0.5, 0, 0.5], ["S", "4e", 0.2817, 0.1784, 0.7535], ["O", "4e", -0.0063, 0.1248, 0.7611], ["O", "4e", 0.2334, 0.1218, 0.5674], ["O", "4e", 0.2898, 0.1473, 0.2461], ["O", "4e", 0.399, 0.6276, 0.5671]], "relaxed_in": "r²SCAN", "starting_structure": "a guess, made by putting other elements into another crystal's structure, and relaxing or resizing it with learned potentials"}, "values": {"net_doping_per_cm3": [1e+18, 1e+19, 1e+20, 1e+21], "seebeck_coefficient_microvolt_per_K": {"300 K": [743, 545, 350, 172], "600 K": [819, 620, 422, 226], "900 K": [850, 652, 454, 255]}, "seebeck_coefficient_with_scattering_by_density_of_states_microvolt_per_K": {"300 K": [649, 451, 257, 97], "600 K": [760, 562, 364, 177], "900 K": [812, 613, 415, 221]}, "seebeck_coefficient_by_axis_microvolt_per_K": {"best conducting": {"300 K": [724, 526, 332, 186], "600 K": [820, 622, 424, 224], "900 K": [843, 644, 446, 245]}, "second": {"300 K": [768, 570, 374, 160], "600 K": [820, 622, 424, 231], "900 K": [860, 662, 464, 267]}, "third": {"300 K": [725, 527, 332, 156], "600 K": [806, 608, 410, 215], "900 K": [844, 645, 447, 250]}}, "conductivity_over_relaxation_time_1e18_per_ohm_m_s": {"300 K": [0.0095, 0.095, 0.94, 8.8], "600 K": [0.007, 0.07, 0.69, 6.5], "900 K": [0.0053, 0.053, 0.52, 5.0]}, "conductivity_over_relaxation_time_by_axis_1e18_per_ohm_m_s": {"best conducting": {"300 K": [0.013, 0.13, 1.3, 12], "600 K": [0.0098, 0.098, 0.97, 9.3], "900 K": [0.0073, 0.073, 0.72, 6.9]}, "second": {"300 K": [0.012, 0.12, 1.2, 11], "600 K": [0.0088, 0.088, 0.87, 8.1], "900 K": [0.0068, 0.068, 0.68, 6.5]}, "third": {"300 K": [0.0037, 0.037, 0.36, 3.1], "600 K": [0.0024, 0.024, 0.23, 2.2], "900 K": [0.0017, 0.017, 0.17, 1.6]}}, "fermi_level_below_the_valence_band_top_eV": {"300 K": [-0.15, -0.09, -0.03, 0.04], "600 K": [-0.37, -0.26, -0.14, -0.01], "900 K": [-0.62, -0.44, -0.26, -0.07]}, "conductivity_mass_in_electron_masses": {"300 K": [3.0, 3.0, 3.0, 3.2], "600 K": [4.0, 4.0, 4.1, 4.3], "900 K": [5.3, 5.3, 5.4, 5.6]}, "seebeck_mass_in_electron_masses": {"300 K": [6.9, 6.9, 7.0, 7.5], "600 K": [6.2, 6.2, 6.2, 6.0], "900 K": [5.3, 5.3, 5.3, 5.1]}, "highest_power_factor_over_relaxation_time_1e10_W_per_m_K2_s": {"300 K": 26, "600 K": 33, "900 K": 33}, "doping_at_that_power_factor_per_cm3": {"300 K": 1e+21, "600 K": 1e+21, "900 K": 1e+21}, "seebeck_coefficient_at_that_power_factor_microvolt_per_K": {"300 K": 172, "600 K": 226, "900 K": 255}, "gap_of_these_bands_eV": 6.87}, "ground_state": {"method": "r²SCAN", "program": "dft", "energy_above_hull_meV_per_atom": 2, "magnetic_order": "none"}, "notes_on_the_results": {"notes": ["The bands are r²SCAN's, corrected by a fit to HSE06's own levels at 50 k-points. Near the edges the fit misses a point that is left out of it by about 8 meV, on average.", "The bands have a gap of 6.87 eV, against a gap of 5.56 eV in r²SCAN with spin–orbit coupling.", "Within 0.3 eV of their top, the valence bands have maxima at the zone-boundary point k = (0, 0, 0.5) (one valley, shared by 2 bands), at the zone-boundary point k = (0.5, 0.5, −0.5) (one valley, shared by 2 bands, 0.06 eV lower), at a point near k = (0.46, 0, −0.75) (2 valleys, 0.16 eV lower), at Γ (one valley, 0.17 eV lower) and further off at other points. Here k is in the reciprocal axes of the conventional cell. Valleys with a barrier of under 15 meV between them count as one. Where two bands cross, the interpolation can make the crossing look like a valley.", "The sums count the calculated bands' states within 1.2 eV of the band edges, with BoltzTraP2's limit on the Fermi function's argument (fd._FD_XMAX) set to 60. For the second set, our script finds the mean squared velocity at each energy in bins of 0.005 meV, on up to eight randomly shifted k-meshes.", "BoltzTraP2 interpolated the bands from 716 k-points that symmetry leaves distinct, and misses further points near the edges by about 1 meV. The crystal's lattice planes lie up to 8.6 Å apart, so each k-point near a band edge was put on a line of 12 across the zone, at right angles to those planes. As a check, the sums were repeated with lines of half as many, and with a Fourier series that is smoother from one line to the next, each time with other random shifts. That changes the given tables of Seebeck coefficients and conductivities by 2% or less, with a coefficient's size taken as at least 86 μV/K and at most 500.", "The highest power factor is sought among the dopings of 10¹⁷ to 10²¹ per cm³ that give the coefficient the carriers' own sign, and leave the Fermi level within 0.5 eV of the gap. At 300, 600 and 900 K it is still rising at one of those limits."]}, "run_times": {"this_property": ["r²SCAN+SOC single point with band energies, 6 runs (24 atoms, 36 k-points): from 14 s (bands at 14 k-points) to 76 s (bands at 95 k-points) on 16 vCPUs, summing to 4.0 min.", "Gaussian-process model of a hybrid's correction to the bands, 4 runs: 2 to 3 s each on 4 vCPUs (Intel Xeon), summing to 9 s.", "HSE06+SOC single point with band energies, 3 runs (24 atoms, 12 k-points, light settings): from 2.4 min (bands at 12 k-points) to 4.6 min (bands at 18 k-points) on 16 vCPUs, summing to 9.5 min.", "r²SCAN+SOC single point with band energies, 5 runs (24 atoms, 36 k-points): from 54 s to 2.9 min (both of those: bands at 95 k-points) on 16 vCPUs (Intel Xeon), summing to 8.2 min.", "BoltzTraP2, band interpolation and Boltzmann transport, 3 runs (24 atoms, 14 bands): from 28 s to 33 s (both of those: 716 irreducible k-points) on 4 vCPUs (Intel Xeon), summing to 91 s.", "BoltzTraP2, band interpolation and search for valleys (24 atoms, 14 bands, 246 irreducible k-points): 4 s on 4 vCPUs (Intel Xeon).", "Together these used 5.9 vCPU-hours."]}}